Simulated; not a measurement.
{"formula": "C14H4N2O8Zn2", "space_group": "P4_2/mnm", "property": "orbital make-up of the electronic states", "method": {"name": "r²SCAN+rVV10, with Löwdin's projections of the states", "program": "our DFT code", "known_error": "In our tests on 61 crystals, our DFT code and VASP agreed within 0.05 eV on a centre and 1 point on a share nine times in ten, but another choice of orbitals often changes a share by 10 to 60% of itself, and typically moves a centre by 0.1 eV, or by 0.3 for an early metal's d and 0.7 for a metal's p."}, "notes": ["Our DFT code projects the states on free atoms' orbitals, made orthogonal by Löwdin's method, and our own script averages over energy, so counts and shares are approximate.", "A shell's centre is the mean energy of the middle 80% of its filled states, over all its element's atoms, and its marks are the means around their 10% and 90% points. Its count includes its share of the bonds, so a formally empty shell has one too.", "In our tests against measurement (in arXiv:1505.05245 and arXiv:2007.11150), r²SCAN put the d states of Zn and Cd 1.6 to 3.2 eV too high.", "Energies are from the valence-band top, and states are counted down to −12 eV, or −17 for Zn 3d. A shell may have gaps between its marks, so its centre is a mean and needn't be a level. Weight in a distant band can pull a mark far out, and the centre too.", "The shares of the highest filled and the lowest empty state are means over any states that are degenerate with them. Those within 0.3 eV can differ, since a flatter band nearby can outweigh that state.", "The rest of the states lies in shells that aren't named, such as most elements' outer s, or in no orbital, as between the atoms. Most metals' empty p shells aren't projected on, so their neighbours' counts and shares take in part of that weight.", "The remaining notes are on the crystal's structure and ground state.", "The gap in r²SCAN+rVV10 is typically 20 to 30% too narrow, by our tests."], "caution": "Some of these results are doubtful; see the notes after them.", "structure": {"cell": {"a": 7.07, "c": 19.797}, "sites": [["Zn", "4e", 0, 0, 0.2222], ["C", "4e", 0, 0, 0.4626], ["C", "8j", 0.1152, 0.1152, 0.356], ["C", "8j", 0.1198, 0.1198, 0.4259], ["C", "8j", 0.2355, 0.2355, 0.3103], ["O", "8j", 0.2147, 0.2147, 0.2481], ["O", "8j", 0.3482, 0.3482, 0.3393], ["N", "4e", 0, 0, 0.3229], ["H", "8j", 0.2171, 0.2171, 0.4495]], "relaxed_in": "r²SCAN+rVV10", "starting_structure": "a measured one from the Crystallography Open Database"}, "values": {"filled_shells": {"Zn 3d": {"electrons_per_atom": 9.9, "centre_eV": -3.75, "lower_mark_eV": -5.2, "upper_mark_eV": -1.9}, "C 2p": {"electrons_per_atom": 2.5, "centre_eV": -5.32, "lower_mark_eV": -10.4, "upper_mark_eV": -1.2}, "O 2p": {"electrons_per_atom": 4.8, "centre_eV": -2.84, "lower_mark_eV": -6.7, "upper_mark_eV": -0.4}, "N 2p": {"electrons_per_atom": 3.6, "centre_eV": -4.6, "lower_mark_eV": -9.4, "upper_mark_eV": -1.0}, "H 1s": {"electrons_per_atom": 0.7, "centre_eV": -6.02, "lower_mark_eV": -10.3, "upper_mark_eV": -3.5}}, "shares_within_0.3_eV_of_the_valence_band_top_percent": {"O 2p": 75, "Zn 3d": 13, "N 2p": 5, "C 2p": 3, "the rest": 3}, "shares_within_0.3_eV_of_the_conduction_band_bottom_percent": {"C 2p": 63, "N 2p": 28, "O 2p": 6, "Zn 3d": 1, "the rest": 3}, "shares_of_the_highest_filled_state_percent": {"O 2p": 73, "Zn 3d": 13, "N 2p": 7, "C 2p": 3, "the rest": 4}, "shares_of_the_lowest_empty_state_percent": {"C 2p": 63, "N 2p": 28, "O 2p": 6, "Zn 3d": 1, "the rest": 3}}, "ground_state": {"method": "r²SCAN+rVV10", "program": "our DFT code", "energy_above_hull_meV_per_atom": 201, "magnetic_order": "none"}, "notes_on_the_results": {"notes": ["What a shell has below the lowest energy that is counted, as in the 2s bands of N, O and F, is left out, so its count can be short. That limit may run through a band here, so the marks and centres of C 2p and H 1s may depend on it."]}, "run_times": {"this_property": ["Our DFT code, r²SCAN+rVV10 single point with density of states (60 atoms, 48 k-points, 192-point k-mesh for the density of states): 84 s on 16 vCPUs (AMD EPYC)."]}}